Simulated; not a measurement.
{"formula": "SbAs3Se6", "space_group": "P2_1/m", "property": "self-trapping of a carrier as a small polaron", "of": {"carrier": "electron"}, "method": {"name": "r²SCAN+rVV10 supercell at one k-point, searched from several distortions in PBEsol, with the carrier's self-interaction avoided by taking its energy from an orbital of the distorted, neutral cell and its forces from a run with a twentieth of it", "program": "VASP 6.6.1, with our DFT code for the permittivities", "known_error": "In 34 cases in oxides and halides, of which only three were free holes, it agreed with measurement on whether a carrier traps itself."}, "notes": ["A starting distortion around a single atom was calculated for As and Sb, and for no other element.", "Only a few of the crystal's bonds and sites were distorted, so a trap elsewhere isn't ruled out.", "The values leave out spin–orbit coupling.", "The remaining notes are on the crystal's structure and ground state.", "Without spin–orbit coupling, a narrow gap in r²SCAN+rVV10 of a compound of Sb, Te, Hg or Tl can be too wide as well as too narrow."], "values": {"trapping_energy_eV": 0.0}, "structure": {"cell": {"a": 11.642, "b": 3.809, "c": 12.126, "beta": 107.32}, "sites": [["Sb", "2e", 0.1679, 0.25, 0.4781], ["As", "2e", 0.3645, 0.25, 0.947], ["As", "2e", 0.5882, 0.25, 0.6299], ["As", "2e", 0.9143, 0.25, 0.1488], ["Se", "2e", 0.14, 0.25, 0.9928], ["Se", "2e", 0.2532, 0.25, 0.2959], ["Se", "2e", 0.5602, 0.25, 0.8944], ["Se", "2e", 0.6041, 0.25, 0.437], ["Se", "2e", 0.7385, 0.25, 0.2149], ["Se", "2e", 0.984, 0.25, 0.6312]], "relaxed_in": "r²SCAN+rVV10", "starting_structure": "a calculated one from the Alexandria database"}, "ground_state": {"method": "r²SCAN+rVV10", "program": "our DFT code", "energy_above_hull_meV_per_atom": 27, "magnetic_order": "none"}, "notes_on_the_results": {"notes": ["The supercell has 60 atoms, and its images lie 11.4 Å apart. In that cell, at one mean-value k-point, away from Γ, VASP relaxed seven starting distortions with PBEsol, in which none bound the electron, and then the likeliest of them with r²SCAN+rVV10. In r²SCAN+rVV10, at that k-point, the undistorted cell's lowest empty orbital is 49% on As, 40% on Se and 11% on Sb, counting only what lies within spheres about the atoms, which would miss much of it if it is s-like.", "No self-trapped electron was found. From the likeliest starting structure it spread too far to count as localised in both functionals, even when the forces that it exerts on the atoms were artificially increased. So the trapping energy is given as 0. A large polaron, wider than the cell, isn't ruled out."]}, "run_times": {"this_property": ["Our DFT code, r²SCAN single point (20 atoms, 18 k-points): 13 s on 4 vCPUs (AMD EPYC).", "Our DFT code, r²SCAN single point (20 atoms, 72 k-points): 13 s on 16 vCPUs (AMD EPYC).", "Our DFT code, r²SCAN single point with band energies, 3 runs (20 atoms, 48 k-points): from 11 s (bands at 24 k-points) to 31 s (bands at 92 k-points) on 16 vCPUs (AMD EPYC), summing to 55 s.", "Our DFT code, r²SCAN DFPT Γ-point phonons, permittivity and Born charges with their ground state (20 atoms, 72 k-points, further k-points of its own for the field's response): 9.3 min on 16 vCPUs (AMD EPYC).", "Our DFT code, r²SCAN DFPT Γ-point phonons with their ground state (20 atoms, 320 k-points): 11 min on 16 vCPUs (AMD EPYC)."]}}